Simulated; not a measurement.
{"formula": "TiBi2", "space_group": "Fddd", "property": "surface energy and work function", "of": {"face": "(1 1 1)", "termination": "Bi, with 2 Bi at 0.78 Å beneath it as cut"}, "method": {"name": "r²SCAN on a slab", "program": "dft", "known_error": "In our r²SCAN tests, work functions were 0.2 eV too low on average and up to 0.7 (37 faces of 16 crystals), and five elements' mean surface energies within 21% of measurement; compounds' are untested."}, "notes": ["The surface stress is rough: in our test on one face of a metal, it went from 0.8 to 1.9 N/m with the mesh and the thickness.", "The cut breaks 13.4 Ti–Bi (2.95 to 3.07 Å), 3.4 Bi–Bi (3.36 Å) and 1.7 Ti–Ti (2.94 Å) bonds per nm², for the two new faces together.", "The slab is bare and stoichiometric. A learned potential (PET-OMat) chose its cut and starting positions, from which r²SCAN relaxed it. A reconstruction may have been missed, and no other thickness was tried.", "The values leave out spin–orbit coupling."], "values": {"surface_energy_J_per_m2": 0.59, "work_function_eV": 4.26, "tensile_surface_stress_averaged_over_directions_N_per_m": 1.6, "outer_atoms_move_out_from_slab_middle_A": {"Bi": -0.14}}, "structure": {"origin_choice": 2, "cell": {"a": 5.798, "b": 10.241, "c": 19.64}, "sites": [["Ti", "16g", 0.125, 0.125, 0.2513], ["Bi", "16f", 0.125, 0.292, 0.125], ["Bi", "16g", 0.125, 0.125, 0.5467]], "relaxed_in": "r²SCAN", "starting_structure": "a calculated one from the Open Quantum Materials Database", "slab": {"atoms": 36, "thickness_A": 14.7, "surface_cell": {"a": 5.88, "b": 10.24, "gamma": 82.0}}}, "ground_state": {"method": "r²SCAN", "program": "dft", "energy_above_hull_meV_per_atom": 2, "magnetic_order": "none"}, "run_times": {"this_property": ["The learned potential PET-OMat, first guess at the structure, which DFT may not use (12 atoms): 7 s on 4 vCPUs (Intel Xeon).", "The learned potential PET-OMat, screening and relaxations of candidate slabs, 3 runs (at most 112 atoms): from 28 s (1 face) to 4.3 min (14 faces) on 16 vCPUs, summing to 5.2 min.", "r²SCAN relaxation in a fixed cell (36 atoms, 28 k-points, cell with vacuum, 7 steps): 61 s on 16 vCPUs (AMD EPYC).", "r²SCAN single point (36 atoms, 60 k-points, cell with vacuum): 2.7 min on 16 vCPUs (Intel Xeon).", "r²SCAN single point, 2 runs (12 atoms): 55 s (700 k-points) and 3.0 min (840 k-points) on 4 vCPUs (Intel Xeon).", "r²SCAN relaxation in a fixed cell, 4 runs (cell with vacuum): from 54 s (24 atoms, 49 k-points, 5 steps) to 2.6 min (36 atoms, 28 k-points, 6 steps) on 16 vCPUs, summing to 7.0 min.", "r²SCAN single point, 6 runs: from 65 s (24 atoms, 100 k-points, cell with vacuum) to 2.7 min (48 atoms, 60 k-points, cell with vacuum) on 16 vCPUs (Intel Xeon), summing to 11 min.", "Together these used 7.5 vCPU-hours.", "These runs were for 5 cuts of its faces together."]}}